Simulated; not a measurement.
{"material": "Zn(0001) on Ti-ended TiB₂(0001) (aluminium diboride structure)", "family": "metal films on borides", "design": {"metal": "Zn(0001)", "substrate": "TiB2(0001):Ti"}, "interface": "Zn(0001) on Ti-ended TiB₂(0001) (aluminium diboride structure)", "metal_structure": "hcp", "model": "A clean film on a clean face, at 0 K. It is strained to a common cell with at least six of its atoms to a layer, and never to a smaller one or a multiple of that, even where the two lattices match, so it usually meets the face at many different sites. The work of adhesion is the work to part them, or twice the metal's surface energy if that is less. The contact angle follows from it by the Young–Dupré equation.", "method": "r²SCAN+rVV10 with PAW at 450 eV, in the DFT code. The learned potential PET-MAD searched for the face's reconstruction and the film's placing, and DFT relaxed the lowest that it found, with the ceramic's lower half held and the film's outer layers rigid. There is no dipole correction. Each material's crystal and surface energy, and an insulator's band edges, were calculated once beforehand, and aren't among this design's timed runs.", "check_against_measurements": {"summary": "The work of adhesion was compared with published wetting, mostly read at second hand (Samsonov 1973, Passerone 2006 and 2007, and others). Nearly all is of liquid drops, whose works were divided by 0.78, the median ratio of the liquids' measured tensions to the calculated surface energies. On 18 pairs, changes were 1.21 J/m² off, against 1.36 for predicting none. All 18 were calculated to wet fully, though 13 were measured at over 90°, perhaps on oxidised faces. Each value is then twice the metal's surface energy, whatever the substrate. With one disputed pair, Cu on TiB₂, the method is no better than predicting no change. The height is unchecked. Those pairs are all on TiB₂, ZrB₂ and HfB₂, so the other borides are unchecked, as are films of Sb, Bi and compounds.", "properties": {"work of adhesion": {"bar": "missed, with an error in a change of 1.21 J/m² where at most 0.45 was allowed, and 55% of signs right where 80% were needed", "least_change_taken_as_resolved": "1.3 J/m²"}}}, "work_of_adhesion_J_per_m2": 1.15, "work_to_part_J_per_m2": 3.65, "work_to_part_before_sides_relax_J_per_m2": 4.01, "work_to_part_by_PET_MAD_J_per_m2": 3.32, "given_back_as_sides_relax_J_per_m2": {"film": 0.33, "ceramic": 0.03}, "contact_angle_degrees": 0, "metal_surface_energy_J_per_m2": 0.58, "ceramic_surface_energy_mean_of_both_faces_J_per_m2": 4.68, "first_layer_above_highest_ceramic_atom_angstrom": 2.23, "first_layer_to_nearest_ceramic_atom": {"Zn–Ti": {"least_angstrom": 2.57, "mean_angstrom": 2.64, "film_atoms": 9, "film_atoms_near_the_least": 9, "near_means_within_angstrom": 0.35}, "Zn–B": {"least_angstrom": 3.77, "mean_angstrom": 3.83, "film_atoms": 9, "film_atoms_near_the_least": 9, "near_means_within_angstrom": 0.35}}, "in_the_top_angstrom_of_a_cell_of_the_bare_face": "1 Ti", "area_angstrom2": 55.4, "film_principal_strains": [0.0184, 0.0184], "angle_as_laid_between_film_shortest_in_plane_bond_and_face_shortest_repeat_degrees": 19.1, "k_mesh": [4, 4, 1], "structure_relaxed_by_PET_MAD": {"cell_angstrom": [[-7.556, 2.618, 0.0], [-6.045, -5.235, 0.0], [0.0, 0.0, 28.1]], "elements": ["Ti", "Ti", "Ti", "Ti", "Ti", "Ti", "Ti", "B", "B", "B", "B", "B", "B", "B", "B", "B", "B", "B", "B", "B", "B", "Ti", "Ti", "Ti", "Ti", "Ti", "Ti", "Ti", "B", "B", "B", "B", "B", "B", "B", "B", "B", "B", "B", "B", "B", "B", "Ti", "Ti", "Ti", "Ti", "Ti", "Ti", "Ti", "B", "B", "B", "B", "B", "B", "B", "B", "B", "B", "B", "B", "B", "B", "Zn", "Zn", "Zn", "Zn", "Zn", "Zn", "Zn", "Zn", "Zn", "Zn", "Zn", "Zn", "Zn", "Zn", "Zn", "Zn", "Zn", "Zn", "Zn", "Zn", "Zn", "Zn", "Zn", "Zn", "Zn", "Zn", "Zn", "Zn", "Zn", "Zn", "Zn", "Zn", "Zn", "Zn", "Zn", "Zn"], "positions_angstrom": [[-10.578, -2.618, 13.364], [-9.064, -0.022, 13.423], [-7.58, -2.698, 13.454], [-6.1, 0.064, 13.454], [-4.449, -2.6, 13.454], [-3.042, 0.008, 13.422], [-7.538, 2.632, 13.424], [-4.544, 0.869, 11.869], [-9.058, -1.751, 11.87], [-7.552, -4.366, 11.867], [-6.045, -1.744, 11.913], [-12.089, -1.733, 11.87], [-3.021, -1.739, 11.867], [-7.561, 0.872, 11.867], [-9.068, -3.5, 11.859], [-7.552, -0.882, 11.889], [-6.038, -3.482, 11.889], [-4.544, -0.871, 11.889], [-10.569, -0.868, 11.859], [-1.511, -0.872, 11.883], [-6.053, 1.751, 11.859], [-10.579, -2.617, 10.258], [-9.064, 0.0, 10.261], [-7.551, -2.617, 10.266], [-6.048, -0.004, 10.266], [-4.536, -2.612, 10.266], [-3.024, -0.001, 10.261], [-0.001, 0.004, 10.261], [-4.534, 0.872, 8.652], [-9.068, -1.745, 8.652], [-7.556, -4.363, 8.652], [-6.045, -1.745, 8.652], [-12.09, -1.745, 8.652], [-3.022, -1.745, 8.652], [-7.556, 0.872, 8.652], [-9.068, -3.49, 8.652], [-7.556, -0.872, 8.652], [-6.045, -3.49, 8.652], [-4.534, -0.872, 8.652], [-10.579, -0.872, 8.652], [-1.511, -0.872, 8.652], [-6.045, 1.745, 8.652], [-10.579, -2.618, 6.996], [-9.068, 0.0, 6.996], [-7.556, -2.618, 6.996], [-6.045, 0.0, 6.996], [-4.534, -2.618, 6.996], [-3.022, 0.0, 6.996], [0.0, 0.0, 6.996], [-4.534, 0.872, 5.5], [-9.068, -1.745, 5.5], [-7.556, -4.363, 5.5], [-6.045, -1.745, 5.5], [-12.09, -1.745, 5.5], [-3.022, -1.745, 5.5], [-7.556, 0.872, 5.5], [-9.068, -3.49, 5.5], [-7.556, -0.873, 5.5], [-6.045, -3.49, 5.5], [-4.534, -0.873, 5.5], [-10.579, -0.873, 5.5], [-1.511, -0.873, 5.5], [-6.045, 1.745, 5.5], [-16.43, -4.125, 15.639], [-15.01, -2.029, 15.636], [-19.172, -5.748, 15.765], [-13.898, -4.316, 15.634], [-12.019, -2.791, 15.644], [-16.058, -6.518, 15.642], [-18.696, -3.27, 15.767], [-17.273, -1.167, 15.646], [-21.086, -4.092, 15.775], [-17.196, -5.267, 17.868], [-15.122, -3.501, 17.949], [-13.126, -1.822, 17.984], [-14.665, -6.069, 17.99], [-12.554, -4.412, 17.872], [-10.587, -2.627, 17.92], [-19.656, -4.372, 18.032], [-17.576, -2.612, 17.989], [-15.614, -0.82, 17.871], [-16.634, -3.792, 20.229], [-14.619, -2.047, 20.229], [-18.649, -5.537, 20.229], [-14.115, -4.664, 20.229], [-12.1, -2.919, 20.229], [-16.13, -6.409, 20.229], [-19.153, -2.919, 20.229], [-17.138, -1.174, 20.229], [-21.168, -4.664, 20.229], [-17.138, -5.246, 22.6], [-15.123, -3.501, 22.6], [-13.108, -1.756, 22.6], [-14.619, -6.118, 22.6], [-12.604, -4.373, 22.6], [-10.589, -2.628, 22.6], [-19.657, -4.373, 22.6], [-17.642, -2.628, 22.6], [-15.627, -0.883, 22.6]]}, "structure_relaxed_by_DFT": {"cell_angstrom": [[-7.556, 2.618, 0.0], [-6.045, -5.235, 0.0], [0.0, 0.0, 28.1]], "elements": ["Ti", "Ti", "Ti", "Ti", "Ti", "Ti", "Ti", "B", "B", "B", "B", "B", "B", "B", "B", "B", "B", "B", "B", "B", "B", "Ti", "Ti", "Ti", "Ti", "Ti", "Ti", "Ti", "B", "B", "B", "B", "B", "B", "B", "B", "B", "B", "B", "B", "B", "B", "Ti", "Ti", "Ti", "Ti", "Ti", "Ti", "Ti", "B", "B", "B", "B", "B", "B", "B", "B", "B", "B", "B", "B", "B", "B", "Zn", "Zn", "Zn", "Zn", "Zn", "Zn", "Zn", "Zn", "Zn", "Zn", "Zn", "Zn", "Zn", "Zn", "Zn", "Zn", "Zn", "Zn", "Zn", "Zn", "Zn", "Zn", "Zn", "Zn", "Zn", "Zn", "Zn", "Zn", "Zn", "Zn", "Zn", "Zn", "Zn", "Zn", "Zn", "Zn"], "positions_angstrom": [[-10.579, -2.618, 13.362], [-9.077, -0.021, 13.416], [-7.579, -2.699, 13.445], [-6.105, 0.058, 13.444], [-4.451, -2.594, 13.445], [-3.034, 0.017, 13.417], [-7.534, 2.62, 13.416], [-4.544, 0.87, 11.878], [-9.06, -1.753, 11.878], [-7.551, -4.368, 11.876], [-6.045, -1.745, 11.918], [-12.088, -1.735, 11.878], [-3.021, -1.738, 11.876], [-7.564, 0.87, 11.876], [-9.069, -3.499, 11.864], [-7.555, -0.883, 11.896], [-6.037, -3.484, 11.898], [-4.543, -0.869, 11.897], [-10.571, -0.869, 11.864], [-1.511, -0.873, 11.888], [-6.052, 1.75, 11.864], [-10.579, -2.618, 10.262], [-9.065, 0.001, 10.268], [-7.55, -2.617, 10.275], [-6.048, -0.006, 10.275], [-4.537, -2.613, 10.275], [-3.024, -0.002, 10.268], [-0.002, 0.002, 10.268], [-4.534, 0.872, 8.652], [-9.068, -1.745, 8.652], [-7.556, -4.363, 8.652], [-6.045, -1.745, 8.652], [-12.09, -1.745, 8.652], [-3.022, -1.745, 8.652], [-7.556, 0.872, 8.652], [-9.068, -3.49, 8.652], [-7.556, -0.872, 8.652], [-6.045, -3.49, 8.652], [-4.534, -0.872, 8.652], [-10.579, -0.872, 8.652], [-1.511, -0.872, 8.652], [-6.045, 1.745, 8.652], [-10.579, -2.618, 6.996], [-9.068, 0.0, 6.996], [-7.556, -2.618, 6.996], [-6.045, 0.0, 6.996], [-4.534, -2.618, 6.996], [-3.022, 0.0, 6.996], [0.0, 0.0, 6.996], [-4.534, 0.872, 5.5], [-9.068, -1.745, 5.5], [-7.556, -4.363, 5.5], [-6.045, -1.745, 5.5], [-12.09, -1.745, 5.5], [-3.022, -1.745, 5.5], [-7.556, 0.872, 5.5], [-9.068, -3.49, 5.5], [-7.556, -0.873, 5.5], [-6.045, -3.49, 5.5], [-4.534, -0.873, 5.5], [-10.579, -0.873, 5.5], [-1.511, -0.873, 5.5], [-6.045, 1.745, 5.5], [-16.484, -4.056, 15.641], [-14.915, -2.017, 15.644], [-19.046, -5.738, 15.755], [-13.935, -4.396, 15.637], [-12.016, -2.929, 15.618], [-16.175, -6.454, 15.617], [-18.755, -3.164, 15.756], [-17.148, -1.089, 15.617], [-21.136, -4.192, 15.752], [-17.205, -5.255, 17.882], [-15.118, -3.499, 17.953], [-13.127, -1.826, 17.951], [-14.671, -6.061, 17.952], [-12.553, -4.418, 17.878], [-10.587, -2.625, 17.895], [-19.658, -4.366, 18.007], [-17.563, -2.606, 17.957], [-15.604, -0.815, 17.888], [-16.634, -3.791, 20.186], [-14.619, -2.046, 20.186], [-18.649, -5.536, 20.186], [-14.115, -4.663, 20.186], [-12.1, -2.918, 20.186], [-16.13, -6.408, 20.186], [-19.152, -2.918, 20.186], [-17.137, -1.173, 20.186], [-21.167, -4.663, 20.186], [-17.137, -5.245, 22.556], [-15.122, -3.5, 22.556], [-13.107, -1.755, 22.556], [-14.619, -6.118, 22.556], [-12.604, -4.372, 22.556], [-10.589, -2.627, 22.556], [-19.656, -4.372, 22.556], [-17.641, -2.627, 22.556], [-15.626, -0.882, 22.556]]}, "work_of_adhesion_is_capped": "The calculated work to part is larger than the metal's own work of cohesion, so the work of adhesion is the latter. The work to part is the interface's, and a margin of under about 0.1 J/m² doesn't settle which would break first.", "run_times": ["search of a film's placings with PET-MAD (99 atoms): 82 s on 16 vCPUs (AMD EPYC).", "r²SCAN+rVV10 relaxation of a slab, 5 runs (36 to 99 atoms): 24 to 172 s each on 16 vCPUs (AMD EPYC, Intel Xeon)."]}